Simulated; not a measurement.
{"material": "Hf0.5Zr0.5O2 with La on 3.12% of the cation sites and F on 1.56% of the anion sites, stress-free", "wanted": "its permittivity, stiffness and piezoelectric constants", "series": ["Hf0.5Zr0.5O2 with 1 X on cation sites and 1 F on anion sites, in a cell of 32 formula units, stress-free: the element X changes", "Fluorite oxides with 1 La on cation sites and 1 F on anion sites, in a cell of 32 formula units, stress-free: the host changes", "Hf0.5Zr0.5O2 with 1 La on cation sites and 1 X on anion sites, in a cell of 32 formula units, stress-free: the element X changes", "Hf0.5Zr0.5O2 with n La on cation sites and n F on anion sites, in a cell of 32 formula units, stress-free: the number n changes"], "method": "Plane-wave PAW DFT in our DFT code, at 0 K, in a neutral periodic cell of 32 formula units, Zr16Hf15LaO63F, with a smooth cutoff centred at 570 eV (510 in HSE06). Structures were searched with the learned potential PET-MAD, and relaxed on the forces of r²SCAN+rVV10. The cations are in one fixed quasi-random arrangement. Vacancies and guest anions are on the lowest sites that a search of each stress-free phase found. The search for the tetragonal phase leans against forms in which Hf and Zr lose their eighth bond, so such a form can lie lower. The cell's edges are relaxed and its angles held, but for the monoclinic one. Values in r²SCAN, PBEsol, LDA and HSE06 are each relaxed again in that functional, on its own lattice. Gaps are between the last filled and the first empty level on four k-points that include Γ, after a search for lower electronic states. Optical permittivities and Born charges are by perturbation theory, on k-points that our DFT code refines. The ions' harmonic response, the stiffness and the Berry phases are by finite differences on the k-point (¼, ¼, ¼), and in HSE06 on those four points.", "definitions": "Permittivities are relative and at fixed strain, stiffnesses are at fixed field, and piezoelectric constants are the proper ones. All are those of one domain, with no part from moving walls, hopping defects or a change of phase. Axes 1, 2 and 3 are x, y and z, which lie along or near each cell's a, b and c. In the polar phase a is the long axis, and c points along the polarisation as counted from the fluorite structure. The tetragonal phase has a cell like the fluorite's, and its fourfold axis is that of its largest shift, which is usually a. d33f is along c, with the plane across it clamped. A mean is a third of the trace. The effective polar frequency is that at which one vibration with all the Born charges' strength would give the ions' part of the permittivity. The shifts are means along axis 3, for a field or a strain along it, and linearity is tested only there. Coordinations are Hoppe's effective ones.", "known_errors": ["Mean errors of r²SCAN+rVV10 against measurements at room temperature, with marks that were set beforehand: monoclinic and polar fluorites' static permittivity, 17% on 4 values (mark 25%); bulk yttria-stabilised zirconia's static permittivity, 21% on 4 values (mark 20%) and 44% on 1 change with doping, which misses; doped tetragonal and cubic films' static permittivity, 41% on 6 values (mark 25%), which misses; yttria-stabilised zirconia's optical permittivity, 9% on 1 value (mark 10%).", "For HfO2 and its alloys alone, the sizes were off by these amounts: static permittivity −31 to +145% (8 values).", "For ZrO2 and its alloys alone, the sizes were off by these amounts: static permittivity −11 to +27% (6 values); optical permittivity +9% (1 value).", "Laboratories differ by up to about half on these permittivities. Stiffnesses, piezoelectric constants, strained films and uncompensated vacancies weren't checked against measurements.", "Against denser k-meshes, in one or two doped cells, the semilocal permittivities, stiffnesses and e33 moved by 0.2% at most, and the shears' e by under 2%, but the one k-point splits tetragonal HfO2's two equal principal values by up to 6%.", "In 16 polar cells VASP, along our DFT code's patterns of shifts, differed on average by 2.9% in the ions' part of ε33, 3.7% in e33 and 0.6% in C33.", "In 3 doped hafnias, the standard deviation between two or three quasi-random arrangements was 0 to 2% in the monoclinic phase's mean static permittivity, 1 to 5% in the polar one's, 18 to 39% in the tetragonal one's and 7 to 43% in e33.", "In 5 doped zirconias, the standard deviation between two or three quasi-random arrangements was 0 to 1% in the monoclinic phase's mean static permittivity, 1 to 10% in the polar one's, 2 to 7% in the tetragonal one's and 3 to 32% in e33."], "doubts": ["Some of these results are doubtful; see the notes after them."], "phases": {"polar orthorhombic (Pca2₁)": {"mean_static_permittivity": {"r²SCAN+rVV10": 23.4, "r²SCAN": 24.2, "PBEsol": 24.7, "LDA": 23.2, "HSE06": 23.2}, "static_permittivity_11_22_33": {"r²SCAN+rVV10": [20.3, 25.1, 24.6], "r²SCAN": [20.8, 26.2, 25.5], "PBEsol": [21.5, 27.1, 25.5], "LDA": [20.3, 25.3, 23.8], "HSE06": [20.0, 25.0, 24.6]}, "mean_optical_permittivity": {"r²SCAN+rVV10": 4.86, "r²SCAN": 4.84, "PBEsol": 5.29, "LDA": 5.29, "HSE06": 4.52}, "e33_C_per_m2": {"r²SCAN+rVV10": -1.6, "r²SCAN": -1.45, "PBEsol": -1.49, "LDA": -1.67, "HSE06": -1.4}, "e31_C_per_m2": {"r²SCAN+rVV10": -1.68, "r²SCAN": -1.98, "PBEsol": -1.6, "LDA": -1.27, "HSE06": -2.03}, "e32_C_per_m2": {"r²SCAN+rVV10": -1.64, "r²SCAN": -1.65, "PBEsol": -1.56, "LDA": -1.5, "HSE06": -1.58}, "e15_C_per_m2": {"r²SCAN+rVV10": -0.26, "r²SCAN": -0.32, "PBEsol": -0.25, "LDA": -0.18, "HSE06": -0.34}, "e24_C_per_m2": {"r²SCAN+rVV10": 0.7, "r²SCAN": 0.69, "PBEsol": 0.74, "LDA": 0.76, "HSE06": 0.59}, "d33_pm_per_V": {"r²SCAN+rVV10": -2.7, "r²SCAN": -2.0, "PBEsol": -2.5, "LDA": -3.3, "HSE06": -1.8}, "d31_pm_per_V": {"r²SCAN+rVV10": -2.8, "r²SCAN": -4.3, "PBEsol": -2.8, "LDA": -1.2, "HSE06": -4.7}, "d32_pm_per_V": {"r²SCAN+rVV10": -2.2, "r²SCAN": -2.1, "PBEsol": -2.2, "LDA": -2.1, "HSE06": -1.8}, "d15_pm_per_V": {"r²SCAN+rVV10": -2.9, "r²SCAN": -3.9, "PBEsol": -3.1, "LDA": -1.9, "HSE06": -4.2}, "d24_pm_per_V": {"r²SCAN+rVV10": 7.8, "r²SCAN": 7.8, "PBEsol": 8.8, "LDA": 8.6, "HSE06": 6.4}, "d33f_pm_per_V": {"r²SCAN+rVV10": -4.31, "r²SCAN": -3.84, "PBEsol": -4.13, "LDA": -4.49, "HSE06": -3.6}, "C11_C22_C33_GPa": {"r²SCAN+rVV10": [374, 393, 376], "r²SCAN": [349, 391, 380], "PBEsol": [360, 378, 365], "LDA": [398, 397, 376], "HSE06": [345, 402, 392]}, "C23_C13_C12_GPa": {"r²SCAN+rVV10": [131, 111, 149], "r²SCAN": [130, 103, 137], "PBEsol": [129, 112, 146], "LDA": [138, 129, 166], "HSE06": [132, 100, 135]}, "C44_C55_C66_GPa": {"r²SCAN+rVV10": [90, 89, 126], "r²SCAN": [88, 82, 121], "PBEsol": [84, 83, 119], "LDA": [89, 92, 129], "HSE06": [92, 81, 121]}, "Hill_bulk_and_shear_moduli_GPa": {"r²SCAN+rVV10": [213, 110], "r²SCAN": [206, 106], "PBEsol": [208, 103], "LDA": [226, 110], "HSE06": [207, 108]}, "gap_eV": {"r²SCAN+rVV10": 4.55, "r²SCAN": 4.55, "PBEsol": 4.0, "LDA": 4.02, "HSE06": 5.71}, "lattice_constants_A": {"r²SCAN+rVV10": [5.267, 5.063, 5.088], "r²SCAN": [5.285, 5.074, 5.104], "PBEsol": [5.259, 5.057, 5.081], "LDA": [5.212, 5.02, 5.038], "HSE06": [5.275, 5.068, 5.097]}, "what_explains_them_in_r²SCAN+rVV10": {"volume_per_cation_site_A3": 33.92, "density_g_per_cm3": 8.112, "by_element": {"La": {"coordination": 7.0, "bond_A": 2.358, "bader_charge_e": 2.17, "mean_born_charge_e": 4.31, "shift_against_O_pm_per_MV_per_cm": 1.08, "shift_against_O_pm_per_percent_of_strain": -2.52}, "Hf": {"coordination": 6.8, "bond_A": 2.135, "bader_charge_e": 2.73, "mean_born_charge_e": 5.24, "shift_against_O_pm_per_MV_per_cm": 0.78, "shift_against_O_pm_per_percent_of_strain": -1.09}, "Zr": {"coordination": 6.7, "bond_A": 2.146, "bader_charge_e": 2.69, "mean_born_charge_e": 5.32, "shift_against_O_pm_per_MV_per_cm": 0.82, "shift_against_O_pm_per_percent_of_strain": -1.1}, "O": {"coordination": 3.4, "bond_A": 2.142, "bader_charge_e": -1.36, "mean_born_charge_e": -2.64}, "F": {"coordination": 2.9, "bond_A": 2.192, "bader_charge_e": -0.81, "mean_born_charge_e": -1.62, "shift_against_O_pm_per_MV_per_cm": -0.77, "shift_against_O_pm_per_percent_of_strain": 3.52}}, "largest_shear_stress_that_the_held_shape_leaves_GPa": 0.7, "anions'_mean_polar_shift_A": 0.284, "vacancies'_and_guest_anions'_sites": [{"what": "F", "bonded_sites": ["Hf", "La", "Zr"], "nearest_dopant_A": 2.0}], "effective_polar_frequency_per_cm": 302, "ions'_part_of_the_permittivity_33": {"linear": 19.8, "between fields of ±1 MV/cm": 19.8}, "with_the_ions_clamped": {"e33_C_per_m2": 0.62, "C33_GPa": 429}, "ions'_part_of_e33_C_per_m2": {"linear": -2.22, "between strains of ±0.5%": -2.23}}}, "tetragonal (P4₂/nmc)": {"mean_static_permittivity": {"r²SCAN+rVV10": 62.2, "r²SCAN": 70.8, "PBEsol": 65.9, "LDA": 46.7, "HSE06": 36.4}, "static_permittivity's_principal_values": {"r²SCAN+rVV10": [18.6, 79.9, 88.1], "r²SCAN": [18.7, 86.6, 107.2], "PBEsol": [20.0, 86.2, 91.5], "LDA": [20.4, 58.5, 61.1], "HSE06": [18.6, 39.8, 50.8]}, "mean_optical_permittivity": {"r²SCAN+rVV10": 4.89, "r²SCAN": 4.85, "PBEsol": 5.33, "LDA": 5.36, "HSE06": 4.5}, "Hill_bulk_and_shear_moduli_GPa": {"r²SCAN+rVV10": [184, 61]}, "gap_eV": {"r²SCAN+rVV10": 4.75, "r²SCAN": 4.79, "PBEsol": 4.18, "LDA": 4.12, "HSE06": 5.96}, "lattice_constants_A": {"r²SCAN+rVV10": [5.209, 5.087, 5.092], "r²SCAN": [5.236, 5.101, 5.106], "PBEsol": [5.193, 5.079, 5.084], "LDA": [5.124, 5.038, 5.044], "HSE06": [5.245, 5.111, 5.102]}, "share_of_Hf_and_Zr_with_eight_bonds_of_those_that_vacancies_allow": {"r²SCAN+rVV10": 0.94, "r²SCAN": 0.87, "PBEsol": 0.94, "LDA": 0.97, "HSE06": 0.48}, "what_explains_them_in_r²SCAN+rVV10": {"volume_per_cation_site_A3": 33.73, "density_g_per_cm3": 8.158, "by_element": {"La": {"coordination": 7.8, "bond_A": 2.404, "bader_charge_e": 2.15, "mean_born_charge_e": 4.21, "shift_against_O_pm_per_MV_per_cm": 1.59}, "Hf": {"coordination": 6.6, "bond_A": 2.137, "bader_charge_e": 2.74, "mean_born_charge_e": 5.3, "shift_against_O_pm_per_MV_per_cm": 3.57}, "Zr": {"coordination": 6.6, "bond_A": 2.15, "bader_charge_e": 2.7, "mean_born_charge_e": 5.39, "shift_against_O_pm_per_MV_per_cm": 3.11}, "O": {"coordination": 3.3, "bond_A": 2.149, "bader_charge_e": -1.36, "mean_born_charge_e": -2.67}, "F": {"coordination": 2.8, "bond_A": 2.204, "bader_charge_e": -0.81, "mean_born_charge_e": -1.62, "shift_against_O_pm_per_MV_per_cm": -1.36}}, "largest_shear_stress_that_the_held_shape_leaves_GPa": 0.3, "anions'_mean_tetragonal_shift_along_a_b_c_A": [0.26, 0.03, 0.04], "vacancies'_and_guest_anions'_sites": [{"what": "F", "bonded_sites": ["Hf", "Hf", "Hf", "Zr"], "nearest_dopant_A": 4.3}], "effective_polar_frequency_per_cm": 172, "ions'_part_of_the_permittivity_33": {"linear": 78.8, "between fields of ±1 MV/cm": 79.6}}}, "monoclinic (P2₁/c)": {"mean_static_permittivity": {"r²SCAN+rVV10": 18.8, "r²SCAN": 19.2, "PBEsol": 19.7, "LDA": 18.7, "HSE06": 18.5}, "static_permittivity's_principal_values": {"r²SCAN+rVV10": [15.4, 19.8, 21.3], "r²SCAN": [15.8, 20.1, 21.7], "PBEsol": [16.2, 20.6, 22.4], "LDA": [15.3, 19.5, 21.2], "HSE06": [15.5, 19.2, 20.7]}, "mean_optical_permittivity": {"r²SCAN+rVV10": 4.71, "r²SCAN": 4.67, "PBEsol": 5.1, "LDA": 5.11, "HSE06": 4.36}, "Hill_bulk_and_shear_moduli_GPa": {"r²SCAN+rVV10": [171, 94]}, "gap_eV": {"r²SCAN+rVV10": 4.32, "r²SCAN": 4.32, "PBEsol": 3.75, "LDA": 3.75, "HSE06": 5.47}, "lattice_constants_A": {"r²SCAN+rVV10": [5.288, 5.134, 5.225], "r²SCAN": [5.33, 5.159, 5.22], "PBEsol": [5.299, 5.137, 5.21], "LDA": [5.241, 5.092, 5.178], "HSE06": [5.333, 5.164, 5.201]}, "what_explains_them_in_r²SCAN+rVV10": {"angles_deg": [90.0, 90.0, 98.9], "volume_per_cation_site_A3": 35.03, "density_g_per_cm3": 7.855, "by_element": {"La": {"coordination": 6.8, "bond_A": 2.344, "bader_charge_e": 2.16, "mean_born_charge_e": 4.31, "shift_against_O_pm_per_MV_per_cm": 0.56}, "Hf": {"coordination": 6.7, "bond_A": 2.129, "bader_charge_e": 2.72, "mean_born_charge_e": 5.18, "shift_against_O_pm_per_MV_per_cm": 0.53}, "Zr": {"coordination": 6.7, "bond_A": 2.143, "bader_charge_e": 2.68, "mean_born_charge_e": 5.25, "shift_against_O_pm_per_MV_per_cm": 0.57}, "O": {"coordination": 3.4, "bond_A": 2.14, "bader_charge_e": -1.35, "mean_born_charge_e": -2.61}, "F": {"coordination": 2.7, "bond_A": 2.197, "bader_charge_e": -0.8, "mean_born_charge_e": -1.55, "shift_against_O_pm_per_MV_per_cm": -0.03}}, "largest_shear_stress_that_the_held_shape_leaves_GPa": 0.5, "vacancies'_and_guest_anions'_sites": [{"what": "F", "bonded_sites": ["Hf", "La", "Zr"], "nearest_dopant_A": 2.0}], "effective_polar_frequency_per_cm": 341, "ions'_part_of_the_permittivity_33": {"linear": 14.9, "between fields of ±1 MV/cm": 15.0}}}}, "changes": {"from": "Hf0.5Zr0.5O2, stress-free", "the polar phase's mean static permittivity": {"r²SCAN+rVV10": 0.5, "r²SCAN": 0.6, "PBEsol": 0.5, "LDA": 0.5, "HSE06": 0.5, "methods_agree_on_the_sign": "yes"}, "the polar phase's e33, in C/m²": {"r²SCAN+rVV10": -0.08, "r²SCAN": -0.08, "PBEsol": -0.05, "LDA": -0.06, "HSE06": -0.05, "methods_agree_on_the_sign": "yes"}, "the polar phase's d33 with its plane clamped, in pm/V": {"r²SCAN+rVV10": -0.43, "r²SCAN": -0.36, "PBEsol": -0.31, "LDA": -0.33, "HSE06": -0.28, "methods_agree_on_the_sign": "yes"}, "the tetragonal phase's mean static permittivity": {"r²SCAN+rVV10": 2.0, "r²SCAN": -6.5, "PBEsol": 2.5, "LDA": 0.5, "HSE06": -26.5, "methods_agree_on_the_sign": "no"}, "the monoclinic phase's mean static permittivity": {"r²SCAN+rVV10": 0.3, "r²SCAN": 0.4, "PBEsol": 0.3, "LDA": 0.2, "HSE06": 0.4, "methods_agree_on_the_sign": "too close to tell"}}, "r²SCAN+rVV10_structure_of_the_polar_phase": {"cell_A": [[10.535, 0.0, 0.0], [0.0, 10.127, 0.0], [0.0, 0.0, 10.175]], "fractional_positions": {"La": "0.9900 0.9925 0.9944", "Hf": "0.9832 0.9907 0.4995; 0.0158 0.7582 0.2506; 0.9814 0.4924 0.5026; 0.0158 0.2596 0.7461; 0.7343 0.7576 0.4989; 0.7309 0.2574 0.4997; 0.5164 0.7562 0.7498; 0.5159 0.7598 0.2496; 0.4863 0.4935 0.9997; 0.4842 0.4917 0.5000; 0.5162 0.2574 0.7498; 0.2664 0.9901 0.2519; 0.2370 0.7544 0.9990; 0.2337 0.7590 0.4991; 0.2431 0.2670 0.9994", "Zr": "0.0139 0.7533 0.7458; 0.9864 0.4907 0.0006; 0.0130 0.2676 0.2637; 0.7625 0.9906 0.7443; 0.7646 0.9906 0.2524; 0.7338 0.7583 0.0011; 0.7643 0.4892 0.7516; 0.7650 0.4937 0.2492; 0.7313 0.2592 0.0011; 0.4834 0.9915 0.9995; 0.4833 0.9895 0.5012; 0.5146 0.2583 0.2509; 0.2644 0.9880 0.7512; 0.2663 0.4910 0.7479; 0.2669 0.4947 0.2520; 0.2355 0.2565 0.4994", "O": "0.8599 0.8481 0.8655; 0.8831 0.8538 0.6203; 0.8680 0.8555 0.3764; 0.8742 0.8430 0.1314; 0.9345 0.5840 0.8169; 0.8171 0.5905 0.5700; 0.9347 0.5891 0.3212; 0.8147 0.5849 0.0650; 0.8671 0.3506 0.8754; 0.8821 0.3538 0.6241; 0.8646 0.3569 0.3783; 0.8872 0.3569 0.1284; 0.9257 0.0919 0.7916; 0.8112 0.0852 0.5556; 0.9369 0.0898 0.3148; 0.8056 0.0969 0.0785; 0.6133 0.8923 0.8739; 0.6318 0.8895 0.6230; 0.6152 0.8923 0.3752; 0.6312 0.8957 0.1250; 0.6805 0.6562 0.8196; 0.5679 0.6571 0.5702; 0.6848 0.6617 0.3192; 0.5667 0.6588 0.0728; 0.6139 0.3935 0.8746; 0.6327 0.3918 0.6250; 0.6158 0.3948 0.3761; 0.6331 0.3949 0.1253; 0.6788 0.1578 0.8210; 0.5659 0.1575 0.5728; 0.6808 0.1609 0.3216; 0.5585 0.1624 0.0690; 0.3683 0.8523 0.8750; 0.3827 0.8525 0.6249; 0.3657 0.8543 0.3747; 0.3862 0.8574 0.1252; 0.4338 0.5895 0.8213; 0.3173 0.5898 0.5683; 0.4360 0.5916 0.3212; 0.3195 0.5899 0.0704; 0.3677 0.3545 0.8733; 0.3855 0.3539 0.6232; 0.3661 0.3571 0.3738; 0.3858 0.3580 0.1226; 0.4285 0.0915 0.8196; 0.3149 0.0883 0.5703; 0.4320 0.0895 0.3212; 0.3060 0.0908 0.0709; 0.1266 0.8770 0.8644; 0.1322 0.8939 0.6204; 0.1158 0.8953 0.3747; 0.1445 0.8812 0.1317; 0.1819 0.6489 0.8238; 0.0690 0.6572 0.5689; 0.1834 0.6603 0.3222; 0.0657 0.6593 0.0702; 0.1180 0.3878 0.8775; 0.1328 0.3921 0.6263; 0.1160 0.3978 0.3803; 0.1380 0.3966 0.1279; 0.1729 0.1500 0.8333; 0.0658 0.1613 0.5656; 0.1829 0.1613 0.3170", "F": "0.0677 0.1850 0.0775"}}, "notes_on_the_results": {"doubts": ["In HSE06 the tetragonal cell has distorted with the cell's own period, and only 48% of the Hf and Zr that could have eight bonds keep them. That can halve its permittivity. The other methods are in a less distorted form.", "The methods disagree widely on the tetragonal phase's mean static permittivity: from 36.4 to 70.8."]}, "run_times": ["one phase's search with PET-MAD, and its r²SCAN+rVV10 relaxations in our DFT code, 6 runs (96 atoms): 656 to 1,890 s each on 8 vCPUs (AMD EPYC, Intel Xeon).", "r²SCAN+rVV10 relaxations and responses to fields and strains, for 3 phases, in our DFT code (96 atoms): 2,707 s on 16 vCPUs (AMD EPYC).", "the phases relaxed again in r²SCAN, in our DFT code, with steps from PET-MAD (96 atoms): 190 s on 8 vCPUs (AMD EPYC).", "r²SCAN relaxations and responses to fields and strains, for 3 phases, in our DFT code (96 atoms): 2,436 s on 16 vCPUs (AMD EPYC).", "the phases relaxed again in PBEsol, in our DFT code, with steps from PET-MAD (96 atoms): 161 s on 8 vCPUs (AMD EPYC).", "PBEsol relaxations and responses to fields and strains, for 3 phases, in our DFT code (96 atoms): 2,131 s on 16 vCPUs (Intel Xeon).", "the phases relaxed again in LDA, in our DFT code, with steps from PET-MAD (96 atoms): 159 s on 8 vCPUs (Intel Xeon).", "LDA relaxations and responses to fields and strains, for 3 phases, in our DFT code (96 atoms): 2,976 s on 16 vCPUs (Intel Xeon).", "HSE06 relaxations and responses to fields and strains, for 3 phases, in our DFT code (96 atoms): 19,533 s on 16 vCPUs (AMD EPYC)."]}